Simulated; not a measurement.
{"formula": "Li3In(AsO4)2", "space_group": "C2/m", "property": "effective masses", "method": {"name": "r²SCAN without spin–orbit coupling or phonons, as the bare bands' conductivity masses, averaged over each edge's carriers at 300 K", "program": "The DFT code and BoltzTraP2 26.3.1", "known_error": "In our tests against HSE06 with spin–orbit coupling, r²SCAN's mean masses were 8% off for the electrons of 12 semiconductors and 13% off for the holes of nine, which were mostly too light."}, "notes": ["A carrier's mass is the harmonic mean over directions.", "The distance to the next band is the least at one k-point, among the states within 0.1 eV of the edge.", "The remaining notes are on the crystal's structure and ground state.", "The gap in r²SCAN is typically 20 to 30% too narrow, by our tests."], "values": {"electron_mass_mₑ": 0.46, "electron_masses_by_direction_mₑ": {"along b": 0.37, "at 12° from the normal to the bc plane": 0.48, "at 12° from c": 0.58}, "electron_density_of_states_mass_mₑ": 0.46, "effective_density_of_conduction_states_at_300_K_per_cm3": 7.8e+18, "conduction_bottom_at": "Γ", "distance_to_the_next_conduction_band_eV": 2.39, "hole_mass_mₑ": 2.7, "hole_masses_by_direction_mₑ": {"along b": 1.0, "at 4° from a": 10, "at 4° from the normal to the ab plane": 34}, "hole_density_of_states_mass_mₑ": 7.0, "effective_density_of_valence_states_at_300_K_per_cm3": 4.7e+20, "valence_top_at": "Γ", "distance_to_the_next_valence_band_eV": 0.42}, "structure": {"cell": {"a": 8.644, "b": 5.695, "c": 6.276, "beta": 90.17}, "sites": [["Li", "2a", 0, 0, 0], ["Li", "4i", 0.3363, 0, 0.225], ["In", "2c", 0, 0, 0.5], ["As", "4i", 0.3517, 0, 0.7425], ["O", "4i", 0.2372, 0, 0.9525], ["O", "4i", 0.2483, 0, 0.5126], ["O", "8j", 0.0211, 0.2682, 0.2548]], "relaxed_in": "r²SCAN", "starting_structure": "a calculated one, made by putting other elements into a structure from the Materials Project or the Crystallography Open Database and relaxing it with the learned potential PET-OMat"}, "ground_state": {"method": "r²SCAN", "program": "dft", "energy_above_hull_meV_per_atom": 25, "magnetic_order": "none"}, "run_times": {"this_property": ["r²SCAN single point with band energies, 5 runs (14 atoms, 60 k-points): from 6 s (bands at 101 k-points) to 26 s (bands at 320 k-points) on 16 vCPUs (Intel Xeon), summing to 58 s.", "r²SCAN single point with band energies (14 atoms, 60 k-points, bands at 1 k-point): 8 s on 4 vCPUs (Intel Xeon).", "BoltzTraP2, band interpolation and Boltzmann transport (14 atoms, 3 bands, 607 irreducible k-points): 5 s on 4 vCPUs (AMD EPYC).", "Together these used 16 vCPU-minutes."]}}